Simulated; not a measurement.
{"formula": "Li2B4O7", "space_group": "I4_1cd", "property": "Seebeck coefficient against doping and temperature", "of": {"carriers": "holes"}, "method": {"name": "Boltzmann equation at a constant relaxation time, on HSE06's bands with spin–orbit coupling, as our own script fitted them to its levels and r²SCAN's", "program": "The DFT code and BoltzTraP2 26.3.1", "known_error": "In our only tests with gaps over 1 eV in r²SCAN, on three oxides and TiCoSb, whose gaps reach 2.2 eV, it fell short of all 14 measured coefficients, typically by a third."}, "notes": ["BoltzTraP2 interpolated the bands from 37 k-points that symmetry leaves distinct, and misses further points near the edges by about 2 meV.", "Each mass is that of one parabolic band with as many holes and the same conductivity or Seebeck coefficient.", "The values without an axis are for grains of all orientations side by side.", "While one sign of carrier conducts, the coefficient depends on how the relaxation time changes with energy, and not on its length. The second set of values has scattering in proportion to the density of states, which in doped crystals missed measurements by more, nearly always falling short, and sometimes had the wrong sign.", "Doping only moves the Fermi level in the static crystal's bands, which is crude at 10²¹ per cm³. Phonon drag and polarons are left out, and whether the crystal can be so doped or so heated isn't calculated.", "The remaining notes are on the crystal's structure and ground state.", "The gap in r²SCAN is typically 20 to 30% too narrow, by our tests."], "caution": "Some of these results are doubtful; see the notes after them.", "structure": {"cell": {"a": 9.443, "c": 10.471}, "sites": [["Li", "16b", 0.1569, 0.1727, 0], ["B", "16b", 0.0521, 0.1128, 0.7409], ["B", "16b", 0.0853, 0.3317, 0.6093], ["O", "8a", 0, 0, 0.1613], ["O", "16b", 0.058, 0.3438, 0.089], ["O", "16b", 0.0689, 0.1778, 0.3134], ["O", "16b", 0.1362, 0.2193, 0.6753]], "relaxed_in": "r²SCAN", "starting_structure": "a measured one from the Crystallography Open Database"}, "values": {"net_doping_per_cm3": [1e+18, 1e+19, 1e+20, 1e+21], "seebeck_coefficient_microvolt_per_K": {"300 K": [766, 568, 370, 171], "600 K": [796, 597, 398, 195], "900 K": [809, 611, 412, 209]}, "seebeck_coefficient_with_scattering_by_density_of_states_microvolt_per_K": {"300 K": [724, 526, 329, 146], "600 K": [788, 590, 391, 193], "900 K": [808, 610, 412, 210]}, "seebeck_coefficient_by_axis_microvolt_per_K": {"a": {"300 K": [770, 572, 374, 175], "600 K": [797, 598, 399, 196], "900 K": [809, 610, 412, 208]}, "c": {"300 K": [742, 543, 345, 148], "600 K": [789, 591, 392, 192], "900 K": [811, 613, 414, 213]}}, "conductivity_over_relaxation_time_1e18_per_ohm_m_s": {"300 K": [0.0034, 0.034, 0.34, 3.1], "600 K": [0.0021, 0.021, 0.21, 1.9], "900 K": [0.0015, 0.015, 0.15, 1.4]}, "conductivity_over_relaxation_time_by_axis_1e18_per_ohm_m_s": {"a": {"300 K": [0.0044, 0.043, 0.43, 4.0], "600 K": [0.0028, 0.028, 0.28, 2.6], "900 K": [0.002, 0.02, 0.19, 1.8]}, "c": {"300 K": [0.0015, 0.015, 0.14, 1.2], "600 K": [0.00082, 0.0082, 0.081, 0.72], "900 K": [0.00057, 0.0057, 0.056, 0.52]}}, "fermi_level_below_the_valence_band_top_eV": {"300 K": [-0.17, -0.11, -0.05, 0.01], "600 K": [-0.4, -0.28, -0.16, -0.04], "900 K": [-0.64, -0.46, -0.28, -0.09]}, "conductivity_mass_in_electron_masses": {"300 K": [8.3, 8.3, 8.4, 9.2], "600 K": [13, 13, 13, 14], "900 K": [19, 19, 19, 21]}, "seebeck_mass_in_electron_masses": {"300 K": [8.3, 8.3, 8.2, 7.4], "600 K": [5.2, 5.2, 5.1, 4.6], "900 K": [3.8, 3.8, 3.8, 3.5]}, "highest_power_factor_over_relaxation_time_1e10_W_per_m_K2_s": {"300 K": 9.1, "600 K": 7.4, "900 K": 6.0}, "doping_at_that_power_factor_per_cm3": {"300 K": 8e+20, "600 K": 9e+20, "900 K": 1e+21}, "seebeck_coefficient_at_that_power_factor_microvolt_per_K": {"300 K": 188, "600 K": 202, "900 K": 209}, "gap_of_these_bands_eV": 7.76}, "ground_state": {"method": "r²SCAN", "program": "dft", "energy_above_hull_meV_per_atom": 1, "magnetic_order": "none"}, "notes_on_the_results": {"notes": ["The holes are so heavy that they may hop rather than move in bands, which the calculation assumes.", "The bands are r²SCAN's, corrected by a fit to HSE06's own levels at 34 k-points. Near the edges the fit misses a point that is left out of it by about 1 meV, on average.", "The bands have a gap of 7.76 eV, against a gap of 6.58 eV in r²SCAN with spin–orbit coupling.", "Within 0.3 eV of their top, the valence bands have maxima at the zone-boundary point k = (0, 0, 1) (one valley, shared by 2 bands), at a point near k = (0.43, 0, 0) (4 valleys, in one spin–orbit branch, 0.15 eV lower), at the zone-boundary point k = (0.5, 0.5, 0.5) (one valley, 0.19 eV lower) and at Γ (one valley, 0.22 eV lower). Here k is in the reciprocal axes of the conventional cell. Valleys with a barrier of under 15 meV between them count as one. Where the coupling parts the spins, a valley that is named for a point may lie beside it.", "The highest power factor is sought among the dopings of 10¹⁷ to 10²¹ per cm³ that give the coefficient the carriers' own sign, and leave the Fermi level within 0.5 eV of the gap. At 900 K it is still rising at one of those limits.", "The remaining notes are on the crystal's structure and ground state.", "Learned potentials relaxed some other structures of this formula and put them higher, and DFT didn't calculate them, so one may still be lower."]}, "run_times": {"this_property": ["r²SCAN+SOC single point with band energies, 4 runs (52 atoms, 3×3×3 k-mesh): from 21 s (bands at 4 k-points) to 2.6 min (bands at 56 k-points) on 16 vCPUs, summing to 4.0 min.", "Gaussian-process model of a hybrid's correction to the bands, 3 runs: 1 to 2 s each on 4 vCPUs (AMD EPYC), summing to 4 s.", "HSE06+SOC single point with band energies, 5 runs (52 atoms, 2×2×2 k-mesh, bands at 6 k-points, light settings): 3.5 to 7.6 min each on 32 vCPUs (Intel Xeon), summing to 24 min.", "BoltzTraP2, band interpolation and Boltzmann transport (52 atoms, 36 bands, 37 irreducible k-points): 8 s on 4 vCPUs (AMD EPYC).", "BoltzTraP2, band interpolation and search for valleys (52 atoms, 36 bands, 37 irreducible k-points): 3 s on 4 vCPUs (AMD EPYC).", "Together these used 14 vCPU-hours."]}}